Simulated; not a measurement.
{"film": "amorphous Y₂O₃", "guest": "Sr", "charge": "+2", "method": "Plane-wave PAW DFT in our DFT code, at Γ, in fixed periodic cells with one added atom of the guest. Many starts were proposed by a learned potential, and r²SCAN found every structure here, with a cutoff of 330 eV, coarse grids and a held total spin. Energies are single points at those structures, with a free spin and the program's search for lower electronic states, in r²SCAN, r²SCAN+rVV10 and PBEsol at 570 eV, and in HSE06 and DD-PBE0 at 510 eV. (The cutoffs are smooth, and the program's warnings quote their upper ends, 10% higher.) Another method may prefer another site, spin or path than r²SCAN's. DD-PBE0 is PBE0 with 1/ε∞ of exact exchange, here 0.26. A full shell with a wide gap was tested for a magnetic state only in r²SCAN. There is no spin–orbit coupling, and no thermal or zero-point term. A cell's highest filled and lowest empty Kohn–Sham levels are given where they lie at the guest, shifted for its images, which can put them outside the gap.", "cells": "The film is modelled by 6 periodic cells, with no surface, which were chosen from 12 for a low energy and a wide gap. First the learned potential PET-MAD-S 1.6 quenched them from the melt at a median rate of about 600 K/ps, with springs to keep hot anions from pairing. r²SCAN, in an earlier build of our DFT code, then aged each by keeping whichever of over 100 local disturbances lowered it, and r²SCAN+rVV10 relaxed it to zero stress. This record uses 1 of them. Cell 1 is left out, as its film partly crystallised during the searches.", "check_against_measurements": "This film and charge haven't been checked. In the method's main check, which it missed, singly charged ions' barriers in SiO₂ and As₂Se₃ were about a quarter too low. Six looser comparisons were from 56% too low to 31% too high, and four disputed or doubtful measurements were missed by factors of 2 to 9.", "known_errors": "Cells' barriers scatter by a median 21% of their mean. A missed chain leaves a barrier too high, and a missed site too low. Searched twice as hard from another seed, 11 barriers under 2.8 eV moved by a mean of 7% (37% at worst). Higher ones are usually too high: 11 moved by a mean of 12% (39% at worst), mostly downwards. The RPA, at r²SCAN's structures, differed from 113 full shells' barriers by a mean of 4%, and VASP's r²SCAN from 14 barriers by 1%. In cells four times as large, 9 barriers at charge +1 moved by a mean of 1.4%, and 3 other saddles weren't found again. Real films have rarer and deeper traps, and other defects, than a few small cells do.", "film_alone": {"atoms_in_a_cell": {"O": 63, "Y": 42}, "density_g_per_cm3": 5.19, "r²SCAN_permittivity_at_Γ_as_a_median_of_three_cells": {"static": 17.87, "optical": 3.85}, "gap_at_Γ_eV": {"r²SCAN": 4.22, "r²SCAN+rVV10": 4.15, "PBEsol": 3.64, "HSE06": 5.21, "DD-PBE0": 6.03}}, "definitions": "A cell's barrier is the highest top on the lowest chain of hops found that takes the guest from its lowest site to a site at least 10 Å away, and counts from the lowest site. The search, in r²SCAN, pulled the guest from the low sites in many directions, ran elastic bands between some of them, converged the saddles that mattered, and relaxed to both sides of each. The other methods were run only at the first site and r²SCAN's one or two highest tops, so they can miss their own highest. It's that atom's own barrier, with no field and no other defect. The charge is the whole cell's, and the barrier has no correction for its images. The film's strain energy is that of its atoms as they stand, with the guest taken away, over the untouched film. Its lasting change compares the last site with the first, each emptied and relaxed. Two of the film's atoms count as bonded up to 0.33 Å over their covalent radii's sum, unless both are Si, Ge, B or P and they share two or more N, O or C neighbours. A bond is listed as broken or made only if their distance also changes by over 0.5 Å, and a metal's contacts with metals, Si or Ge aren't listed.", "this_charge's_mean_energy_over_the_stablest_at_mid-gap_eV": {"r²SCAN": 0.0, "HSE06": 0.0}, "mean_barrier_eV": {"r²SCAN": 4.0, "r²SCAN+rVV10": 4.0, "PBEsol": 3.63, "HSE06": 4.02, "DD-PBE0": 4.04}, "methods_spread_percent_of_r²SCAN's": 10, "rates": {"about": "log₁₀ of the rate a second of such a move, from each method's mean barrier, with an assumed prefactor of 10¹³ a second, no field, and the film and the charge unchanged. An error of 0.2 eV is 1.5 powers of ten at 400 °C.", "100 °C": {"r²SCAN": -41.0, "r²SCAN+rVV10": -41.0, "PBEsol": -36.0, "HSE06": -41.3, "DD-PBE0": -41.6, "r²SCAN's_slowest_and_fastest_cells": [-41.0, -41.0]}, "400 °C": {"r²SCAN": -16.9, "r²SCAN+rVV10": -16.9, "PBEsol": -14.2, "HSE06": -17.1, "DD-PBE0": -17.2, "r²SCAN's_slowest_and_fastest_cells": [-16.9, -16.9]}}, "by_cell": {"cell 2": {"search": "4 paths that a learned potential proposed, 160 pulls and 8 bands met 106 sites and 21 converged saddles, in 9,197 force calls, of which the last 4,931 gained little or nothing.", "barrier_eV": {"r²SCAN": 4.0, "r²SCAN+rVV10": 4.0, "PBEsol": 3.63, "HSE06": 4.02, "DD-PBE0": 4.04}, "r²SCAN": {"lowest_site": {"film's_bonds_changed": {"broken": {"Y–O": 11}, "made": {"Y–O": 10}}, "neighbours_Å": "O 2.52, O 2.54, O 2.61, O 2.69, O 2.70, O 2.76, O 2.77, O 3.05", "guest's_Bader_charge_e": 1.6, "cell's_moment_μB": 0, "film's_strain_energy_eV": 3.53, "atoms_within_3.6_Å_of_the_guest_xyz": "O -1.58 1.59 1.15; O 1.13 0.59 2.20; O -1.12 -1.86 -1.46; O 1.51 2.12 -0.69; O 1.07 -2.24 1.08; O -1.70 1.29 -1.74; O -1.83 -1.42 1.52; O 1.97 -1.11 -2.04; Y -0.90 0.49 3.10; Y -0.20 2.96 -1.79; Y 2.63 -0.96 2.10; Y -3.34 1.28 -0.09"}, "highest_top": {"distance_from_the_lowest_site_Å": 7.6, "film's_bonds_changed_since_then": {"broken": {"Y–O": 19}, "made": {"Y–O": 20}}, "neighbours_Å": "O 2.27, O 2.34, O 2.35, O 2.47, O 2.68, Y 2.83, O 2.93, Y 2.95, O 3.05", "guest's_Bader_charge_e": 1.49, "cell's_moment_μB": 0, "film's_strain_energy_eV": 4.23, "atoms_within_3.6_Å_of_the_guest_xyz": "O -1.33 0.87 1.62; O 0.58 -1.46 -1.73; O -0.42 1.74 -1.52; O 1.85 -0.52 1.55; O 1.53 2.00 0.92; Y 1.48 -2.40 0.31; O -2.69 0.41 -1.10; Y -1.19 -0.35 -2.68; Y -1.88 2.39 0.08; O -0.86 -2.89 0.49; Y 0.50 1.01 2.85; Y 1.29 3.05 -1.05; Y 3.40 0.71 0.33"}, "hops": [{"neighbours_at_the_top_Å": "O 2.27, O 2.28, O 2.31, O 2.66, O 2.66, O 3.19", "guest_moves_Å": 3.1, "film's_largest_move_Å": 1.3}, {"neighbours_at_the_top_Å": "O 2.37, O 2.40, O 2.43, O 2.45, O 2.45, O 2.71", "neighbours_there_Å": "O 2.41, O 2.41, O 2.43, O 2.47, O 2.58, O 2.60", "guest_moves_Å": 0.4, "film's_largest_move_Å": 3.4, "lesser_sites_passed": 2}, {"neighbours_at_the_top_Å": "O 2.26, O 2.27, O 2.27", "neighbours_there_Å": "O 2.33, O 2.37, O 2.40, O 2.47, O 2.53, O 3.00", "guest_moves_Å": 2.4, "film's_largest_move_Å": 1.6, "lesser_sites_passed": 4}, {"neighbours_at_the_top_Å": "O 2.32, O 2.33, O 2.40, O 2.42, O 2.57, O 2.73, Y 2.90", "guest_moves_Å": 1.8, "film's_largest_move_Å": 1.9, "lesser_sites_passed": 1}, {"neighbours_at_the_top_Å": "O 2.27, O 2.34, O 2.35, O 2.47, O 2.68, Y 2.83, O 2.93, Y 2.95, O 3.05", "neighbours_there_Å": "O 2.37, O 2.40, O 2.42, O 2.45, O 2.58, O 2.80", "guest_moves_Å": 5.2, "film's_largest_move_Å": 1.5}, {"neighbours_at_the_top_Å": "O 2.31, O 2.36, O 2.37, O 2.52, O 2.88, Y 2.95, O 3.12", "neighbours_there_Å": "O 2.34, O 2.37, O 2.43, O 2.55, O 2.65, O 2.82, Y 2.96, O 3.04", "guest_moves_Å": 3.1, "film's_largest_move_Å": 2.9, "lesser_sites_passed": 8}], "film's_bonds_changed_at_the_end": {"broken": {"Y–O": 13}, "made": {"Y–O": 16}}, "lasting_change_in_the_film_eV": -0.3}}}, "run_times": ["further relaxations at one charge, in r²SCAN at the searches' cutoff, in our DFT code (106 atoms): 57 s on one H100.", "a stretch of the search for hops, in r²SCAN at the searches' cutoff, in our DFT code, 2 runs (106 atoms): 345 to 453 s each on one H100.", "searches for saddles and their ends with a learned potential, and not DFT, 2 runs (106 atoms): 500 to 547 s each on one shared H100.", "saddles from proposed paths, in r²SCAN at the searches' cutoff, in our DFT code (106 atoms): 103 s on one H100.", "bands that could complete a lower chain, in r²SCAN at the searches' cutoff, in our DFT code (106 atoms): 24 s on one H100.", "single points in r²SCAN, with the search for lower states, in our DFT code, 4 runs (105 to 106 atoms): 189 to 813 s each on 8 vCPUs (AMD EPYC 9755).", "single points in r²SCAN, then r²SCAN+rVV10, then PBEsol, with the search for lower states, in our DFT code, 2 runs (106 atoms): 158 to 181 s each on 8 vCPUs (AMD EPYC 9755).", "single points in HSE06, then DD-PBE0, with the search for lower states, in our DFT code, 2 runs (106 atoms): 15 to 19 s each on one H100.", "relaxations of the film with the guest taken out, in r²SCAN at the searches' cutoff, in our DFT code (105 atoms): 584 s on 4 vCPUs (AMD EPYC 9755)."]}